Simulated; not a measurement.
{"formula": "Zn2PN3", "space_group": "Cmc2_1", "property": "Pockels effect", "method": {"name": "r²SCAN perturbation theory for χ⁽²⁾, the Raman tensors, the Born charges and the vibrations at Γ, in a clamped cell at 0 K and at low optical frequency", "program": "The DFT code for χ⁽²⁾, the Raman tensors and the refractive indices, 0.2.0 for the vibrations, the Born charges and the clamped permittivity, and 0.2.0 for the crystal's structure, with our own scripts for combining those by Veithen, Gonze and Ghosez's formula", "known_error": "In our tests on ten bulk crystals with gaps over 1.5 eV in r²SCAN, a main entry was typically 16% from the measured one and 0.6 to 1.3 times it, but three or four times off against films of AlN and GaN, and other entries were rougher."}, "notes": ["r is in Voigt's notation, with x, y and z along a, b and c. Symmetry gives the entries that aren't listed, and all change sign in the inverted crystal.", "Each largest value is over all polarisations of the light and directions of the field. The field's sense, which isn't given, is the one that makes r positive, and its parts' signs follow that.", "A field E changes the refractive index n by −n³rE/2.", "A direction in square brackets is a lattice vector's.", "The remaining notes are on the crystal's structure and ground state.", "The gap in r²SCAN is typically 20 to 30% too narrow, by our tests."], "values": {"largest_r_pm_per_V": 0.88, "largest_n3r_pm_per_V": 9.9, "largest_n3r_over_the_permittivity_along_the_field_pm_per_V": 0.99, "of_the_largest_r": {"light_polarised": "along [011]", "field": "at θ = 66° from z and φ = 90° from x", "electrons_part_pm_per_V": 0.64, "ions_part_pm_per_V": 0.23, "clamped_permittivity_along_the_field": 10.1, "vibrations_that_give_most": [{"frequency_cm-1": 264, "part_pm_per_V": 0.11, "kinetic_energy": "40% on P, 34% on Zn and 27% on N"}, {"frequency_cm-1": 611, "part_pm_per_V": 0.09, "kinetic_energy": "68% on N and 31% on P"}, {"frequency_cm-1": 869, "part_pm_per_V": 0.08, "kinetic_energy": "77% on N and 23% on P"}]}, "r_pm_per_V": {"r42": 0.81, "r23": 0.56, "r51": 0.52, "r13": 0.45, "r33": 0.1}, "electrons_parts_pm_per_V": {"r42": 0.64, "r23": 0.65, "r51": 0.47, "r13": 0.47, "r33": -0.45}, "ions_parts_pm_per_V": {"r42": 0.17, "r23": -0.08, "r51": 0.06, "r13": -0.02, "r33": 0.55}, "refractive_indices_for_light_polarised": {"along a": 2.239, "along b": 2.237, "along c": 2.25}}, "structure": {"cell": {"a": 9.329, "b": 5.448, "c": 4.931}, "sites": [["Zn", "8b", 0.1649, 0.1593, 0], ["P", "4a", 0, 0.3401, 0.4871], ["N", "4a", 0, 0.3811, 0.8335], ["N", "8b", 0.1445, 0.1958, 0.4043]], "relaxed_in": "r²SCAN", "starting_structure": "a calculated one from the Materials Project"}, "ground_state": {"method": "r²SCAN", "program": "dft", "energy_above_hull_meV_per_atom": 0, "magnetic_order": "none"}, "notes_on_the_results": {"notes": ["The electrons' response keeps r²SCAN's own gap, which is about 3.1 eV on its k-mesh, though a mesh can miss the band edges. The cell is clamped, as above its acoustic resonances, so the part that a piezoelectric strain adds is left out.", "The product n³r is largest for about the same light and field as r.", "The ratio of n³r to the clamped permittivity along the field is largest for about the same light and field as r.", "The structure was relaxed with older ones. The vibrations and the Born charges have the older ones too."]}, "run_times": {"this_property": ["r²SCAN DFPT Γ-point phonons, permittivity and Born charges with their ground state (12 atoms, 72 k-points, 288-point k-mesh for the field's response in a reduced basis): 2.0 min on 16 vCPUs (AMD EPYC).", "r²SCAN DFPT Raman tensors and χ⁽²⁾ with their ground state (12 atoms, 36 k-points, further k-points of its own for the field's response): 71 s on 16 vCPUs (Intel Xeon).", "Together these used 51 vCPU-minutes."]}}